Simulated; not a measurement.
{"property": "adsorption energy", "adsorbate": "NH2", "adsorbate_name": "amino radical", "adsorbate_formula": "H2N", "surface": "Cu(100), with half a layer of Cl in fourfold hollows (c(2×2))", "series": ["Adsorption of NHx on Cu(100), with half a layer of Cl in fourfold hollows (c(2×2)), changing the number of H", "Adsorption of the radicals CH3, NH2, OH and F on Cu(100), with half a layer of Cl in fourfold hollows (c(2×2)), changing the element"], "definition": "The energy of the slab with one adsorbate, less those of the relaxed clean slab and the free adsorbate, so that a negative one means binding. It has no zero-point, thermal or spin–orbit term.", "method": "Plane-wave PAW DFT, with a dipole correction and Gaussian smearing of 0.2 eV, extrapolated to none. r²SCAN+rVV10 relaxed the slabs at a cutoff of 570 eV with a shifted 2×2 mesh, and their energies are single points with a shifted 4×4 mesh. rev-vdW-DF2, vdW-DF2 and RPBE each relaxed the lowest structure and its references again, with no search of its own (so a looser form may be lower in it) and with the slab scaled to its own lattice, at 510 eV (570 for vdW-DF2). The free adsorbate is in a box, at Γ with 0.01 eV of smearing. The DFT code's cutoffs are the middle of a smooth edge, and its single points have its search for lower electronic states. The slab's runs have no spin, and that with the adsorbate was tested for a magnetic state.", "slab": "The slab was cut from the bulk crystal, with 4 atomic layers. The lowest 2 are held at the bulk's places. Its cell has 64 Cu and 8 Cl, and one adsorbate on one side, which is 0.99 per nm².", "search": "The learned potential PET-MAD with D3 and another learned potential proposed poses from 208 starts and 24 further moves. DFT took a few steps in 10 trials, and went on to relax 3. The search was for the whole molecule, and didn't look for its reactions, whose products may lie much lower. Starts were put in contact, so a barrier may lie between the gas and a structure here.", "known_errors": "This sort of face wasn't checked against measurements. On others r²SCAN+rVV10 mostly bound small adsorbates too strongly, with mean errors of 23% for atoms, radicals and CO on bare metals, 31% for other molecules there and 41% on bare conducting compounds. Against the RPA on its own structures, on Cu, Ru, Mo and TiN, r²SCAN+rVV10 bound molecules more strongly by 0.42 eV on average (44%, in 38 cases), and atoms and radicals by 0.45 eV (12%, in 17). rev-vdW-DF2 did so by 21% and 13%. In 70 random cases, two searches that were at least as thorough as this one differed by over 0.05 eV in five (by up to 1.2 eV, or about 50%), and in a sixth only one of them found a minimum with the molecule whole. So a lower structure is missed in a few per cent or more. In 25 cases, 1.3 to 2 times the area moved the energy by 0.02 eV on average (1%), and 0.19 at most. On ten metallic faces two more held layers moved CO's and O's energies by 0.06 eV on average (2%), and by 0.13 at most.", "adsorption_energy_eV": {"r²SCAN+rVV10": -1.12, "rev-vdW-DF2": -1.4, "vdW-DF2": null, "RPBE": -0.81}, "why_null": {"vdW-DF2": "The slab doesn't keep its form in that functional, where atoms of the clean one moved by up to 1.3 Å."}, "agreement": "The 3 functionals agree on the sign. They span 0.59 eV, or 53% of r²SCAN+rVV10's value.", "in_r²SCAN+rVV10": {"geometry": {"about": "A bond here is a distance within 0.4 Å of the sum of two covalent radii, or 0.3 Å with H.", "binding": "Its N is bonded to 2 Cu of the surface. It donates 1 hydrogen bond. Within the slab 2 Cu–Cl bonds opened and 2 Cu–Cl bonds formed.", "bonds_to_the_surface": {"adsorbate N (which had bonds to 2 H) to surface Cu (which had 2 Cl among its neighbours)": {"ang": [1.93, 1.93], "bond_index_ICOBI": [0.32, 0.32]}}, "hydrogen_bonds_ang": [{"adsorbate N–H···Cl": 2.24}], "height_of_its_lowest_N_over_the_outermost_Cl_ang": -0.23, "its_most_changed_bonds_free_and_adsorbed_ang": {"N–H": [[1.026, 1.011], [1.026, 1.016]]}, "angles_free_and_adsorbed_deg": {"at its bonded N": [[102.8], [108.5]]}, "largest_move_in_the_slab_but_for_H_ang": {"Cl": 2.04}, "shortest_distance_to_its_periodic_images_ang": 8.43}, "parts_of_the_energy_eV": {"straining_the_slab": 1.42, "straining_the_adsorbate": 0.03, "joining_the_two_in_those_shapes": -2.57}, "rVV10's_term_within_the_whole_eV": -0.2, "bader_charges_e": {"net_on_the_adsorbate's_atoms": -0.4, "at_its_closest_bonds_before_and_after": {"adsorbate N (which had bonds to 2 H)": [-0.67, -1.18], "surface Cu (which had 2 Cl among its neighbours)": [0.26, 0.33]}}, "dipole_of_the_free_adsorbate_debye": 1.77, "work_function_clean_and_covered_eV": [5.36, 5.45], "d_band_centre_of_the_clean_site_from_the_fermi_level_eV": {"Cu": -2.6}, "moments_muB": {"free_adsorbate": 1.0, "clean_slab": 0.0, "slab_with_the_adsorbate": 0.0, "of_which_on_the_adsorbate_by_hirshfeld": 0.0}, "vibrations": {"about": "Harmonic and unscaled. The slab is fixed but for atoms bonded to the adsorbate (unless 6.5 or more times as heavy as their partner), so some modes are partly the slab's. The zero-point change is with all of it fixed. The adsorbed list has only modes with over 12% of their kinetic energy on the adsorbate. Modes against the surface are rough, and those under 100 cm⁻¹ aren't listed.", "free_per_cm": [3455, 3361, 1531], "adsorbed_per_cm": [3561, 3458, 1539, 711, 663, 577, 523, 439, 260, 145], "change_of_zero_point_energy_on_adsorption_eV": 0.2}, "other_relaxed_structures": [{"binding": "Its N is bonded to 3 Cu of the surface, in a hollow with no atom of the next layer beneath it. It donates 1 hydrogen bond. Within the slab 2 Cu–Cl bonds opened.", "closest_bonds": ["adsorbate N (which had bonds to 2 H) to surface Cu (which had 2 Cl among its neighbours), 2.00 Å", "adsorbate N (which had bonds to 2 H) to surface Cu (which had 2 Cl among its neighbours), 2.06 Å"], "energy_from_the_same_zero_eV": -0.92}], "structure": {"about": "In Å, from the slab's nearest atom, with z along the outward normal.", "cell_ang": [[10.07, 0.0, 0.0], [0.0, 10.07, 0.0], [0.0, 0.0, 24.0]], "adsorbate": ["N -1.28 -0.19 1.42", "H -1.28 0.60 2.07", "H -1.28 -1.05 1.97"], "nearest_atoms_of_the_slab": ["Cu 0.00 0.00 0.00", "Cu -2.56 0.00 0.00", "Cl -1.29 -3.26 1.62", "Cu -2.58 -2.46 -0.07", "Cu 0.02 -2.46 -0.07", "Cl 1.37 1.45 1.64", "Cl -3.94 1.45 1.64", "Cl -1.28 3.63 1.64", "Cu 0.00 2.56 -0.03", "Cu -2.56 2.56 -0.03", "Cu -1.28 -1.21 -1.82", "Cu -1.28 1.30 -1.82"]}}, "as_the_other_functionals_relaxed_it": {"rev-vdW-DF2": {"lattice_longer_by_percent": 1.3, "binding": "Its N is bonded to 2 Cu of the surface. It donates 1 hydrogen bond. Within the slab 2 Cu–Cl bonds opened.", "bond_from_its_N_to_Cu_ang": 1.94}, "RPBE": {"lattice_longer_by_percent": 3.2, "binding": "Its N is bonded to 2 Cu of the surface. It donates 1 hydrogen bond. Within the slab 2 Cu–Cl bonds opened.", "bond_from_its_N_to_Cu_ang": 1.95}}, "orbital_levels_from_the_vacuum_eV": {"about": "An empty level within 1.2 eV of the vacuum is left out.", "r²SCAN+rVV10": {"free_adsorbate": {"highest_filled": -7.51, "lowest_empty": -3.56}}}, "runs_below": "They are those on the slab with its adsorbate, and any that ran out of memory. The references' had like inputs, and are left out with their warnings. The first steps were stopped after six on purpose, which the DFT code can call a failure.", "run_times": ["relaxations with a learned potential, and not DFT (75 atoms): 18 s on one shared H100.", "search for poses with the learned potential PET-MAD-S 1.6.0 and D3 (75 atoms): 605 s on 16 vCPUs (AMD EPYC).", "r²SCAN+rVV10 first steps from several poses in the DFT code, 3 runs (75 atoms): 484 to 4,737 s each on 8 vCPUs (Intel Xeon).", "r²SCAN+rVV10 relaxation (75 atoms): 363 s on 8 vCPUs (Intel Xeon).", "r²SCAN+rVV10 forces at displaced structures, for vibrations, in the DFT code (75 atoms): 1,992 s on 8 vCPUs (AMD EPYC).", "r²SCAN+rVV10 single point (75 atoms): 695 s on 32 vCPUs (Intel Xeon).", "r²SCAN+rVV10 single point (75 atoms): 180 s on 16 vCPUs (AMD EPYC).", "rev-vdW-DF2 relaxation (75 atoms): 152 s on 8 vCPUs (AMD EPYC).", "rev-vdW-DF2 single point (75 atoms): 153 s on 16 vCPUs (Intel Xeon).", "vdW-DF2 relaxation (75 atoms): 999 s on 8 vCPUs (Intel Xeon).", "vdW-DF2 single point (75 atoms): 99 s on 16 vCPUs (AMD EPYC).", "RPBE relaxation (75 atoms): 147 s on 8 vCPUs (AMD EPYC).", "RPBE single point (75 atoms): 210 s on 16 vCPUs (Intel Xeon)."]}